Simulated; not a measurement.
{"material": "amorphous Si₅₆Mg₄₄ oxide", "nominal_atomic_percent": {"Mg": 17.19, "O": 60.94, "Si": 21.88}, "how_its_cells_were_made": "The learned potential PET-MAD-S 1.6 cooled 6 melts of about 100 atoms (starting temperature 3500 to 4200 K) at 77 to 93 K/ps, with its pressure corrected to DFT's, to 45% of their starting temperature, and then to 300 K in a few ps. VASP, in r²SCAN+rVV10 without spin, then relaxed each glass's atoms and volume at 0 K. Springs kept the hot anions from pairing. So fast a quench leaves more disorder than a real glass has, and the composition may really crystallise or unmix.", "cells": 6, "density": {"method": "The volume that VASP's r²SCAN+rVV10 gave after the learned potential's quench.", "known_error": "It was 4% from the measured density (root mean square) in 45 oxide glasses and dense films.", "g_per_cm3": 2.72}, "thermal_conductivity": {"method": "Calculated by the harmonic theory of Allen and Feldman, in r²SCAN+rVV10 without spin, by our plane-wave PAW DFT code. That relaxed each cell's atoms again at its volume, to 0.003 eV/Å, and found its force constants by perturbation theory, at 500 eV and Γ. They were interpolated to 4×4×4 wavevectors, with the long-ranged forces of the Born charges. A mode's diffusivity sums its couplings to the others by the heat flux, and we gave that sum's delta function a Gaussian's standard deviation of 1.4 meV, which is four spacings of the lower half of the modes. The modes have Bose–Einstein statistics, and the structure is frozen at every temperature. Anharmonicity, the long free paths of sound waves, any electrons' heat and a film's interfaces are left out.", "known_error": "It usually reads low, and it failed its check on films. For about 55 bulk oxide glasses at room temperature, it gave a median 0.8 of the measured value, and 0.65 to 1.1 for eight in ten. About a quarter of those were measured as diffusivities, which we multiplied by our own heat capacities. For 19 oxide and nitride films the median was 0.8 too, but that range was 0.5 to 1.6, and it predicted the changes between one laboratory's films no better than assuming none. In–Zn and In–Ga–Zn oxides read 0.45 to 0.75, and no oxide of Hf or Zr could be checked. Other temperatures are nearly unchecked, and the cold values can be much lower still, as Si₃N₄'s was at 100 K.", "numerical_tests": "In tests on three to fourteen oxide cells each, other k-points, a higher cutoff or HSE06 moved the value at 300 K by under 2%. Twice the atoms moved Al₂O₃'s by 2%, and SiO₂'s by −1 ± 8%. VASP's force constants, with our own sum, agreed within 3% in two cells.", "at_300_k_w_per_m_k": 1.07, "its_standard_error_over_the_cells": 0.009, "by_cell_at_300_k_w_per_m_k": {"1": 1.04, "2": 1.09, "3": 1.06, "4": 1.09, "5": 1.08, "6": 1.07}, "thermal_diffusivity_at_300_k_mm2_per_s": 0.493, "by_temperature_w_per_m_k": {"100 K": 0.507, "150 K": 0.734, "200 K": 0.889, "250 K": 0.995, "300 K": 1.07, "400 K": 1.17, "500 K": 1.23, "600 K": 1.27}}, "minimum_thermal_conductivity": {"method": "Cahill and Pohl's formula, for comparison, with the speeds of sound from Voigt's averages of VASP's r²SCAN+rVV10 elastic constants. For those a learned potential proposed how the ions follow a strain.", "known_error": "For about 75 oxides and nitrides, the value at 300 K was a median 1.0 times the measured one, and 0.7 to 1.6 for eight in ten. Such cells' Young's moduli average about a fifth under the measured ones, so the speeds are probably a tenth low.", "longitudinal_and_transverse_speeds_km_per_s": [6.59, 3.66], "at_300_k_w_per_m_k": 1.2, "at_high_temperature_w_per_m_k": 1.5}, "thermodynamics": {"method": "Our harmonic sums over the same r²SCAN+rVV10 modes of our DFT code, at constant volume.", "known_error": "They weren't checked against measurements. They leave out anharmonicity, expansion, the glass transition and the configurational entropy.", "heat_capacity_j_per_g_k": {"100 K": 0.278, "150 K": 0.452, "200 K": 0.594, "250 K": 0.707, "300 K": 0.798, "400 K": 0.93, "500 K": 1.02, "600 K": 1.07}, "vibrational_entropy_at_300_k_j_per_k_and_mole_of_atoms": 14.9, "zero_point_energy_mev_per_atom": 93.1}, "vibrations": {"method": "Our sums over the same harmonic r²SCAN+rVV10 modes and Allen–Feldman diffusivities of our DFT code, with the cells pooled. A participation ratio is 1 where all atoms share a mode's energy equally.", "known_error": "They weren't checked against measurements. In four cells of various glasses, VASP's wavenumbers agreed within about 5 cm⁻¹ (root mean square). So small a cell describes the lowest band poorly, and overstates a localised mode's participation ratio.", "columns": ["per cent of the modes", "their mean diffusivity in mm²/s", "per cent of the conductivity at 300 K", "their mean participation ratio at Γ", "per cent of the infrared intensity at Γ, by the Born charges of every cell"], "by_wavenumber_per_cm": {"0 to 100": [4.5, 0.963, 13.6, 0.42, 0.4], "100 to 200": [13.2, 0.686, 27.3, 0.5, 1.9], "200 to 300": [14.9, 0.567, 23.8, 0.45, 4.6], "300 to 400": [14.0, 0.46, 16.2, 0.46, 7.9], "400 to 500": [13.0, 0.359, 10.2, 0.46, 11.6], "500 to 600": [9.9, 0.283, 5.1, 0.38, 9.2], "600 to 700": [4.7, 0.153, 1.1, 0.22, 3.6], "700 to 800": [4.6, 0.126, 0.7, 0.2, 4.2], "800 to 900": [3.2, 0.066, 0.2, 0.09, 8.4], "900 to 1000": [6.8, 0.151, 0.7, 0.15, 19.7], "1000 to 1100": [7.0, 0.206, 0.8, 0.18, 17.9], "1100 to 1200": [3.5, 0.22, 0.3, 0.09, 8.9], "1200 to 1300": [0.7, 0.154, 0.0, 0.04, 1.8]}}, "dielectric_response": {"method": "Perturbation theory in r²SCAN+rVV10 by our DFT code, on a shifted 2×2×2 mesh, with the ions' part from the harmonic modes at Γ. One soft mode can dominate that part in a cell, so these are medians over every cell.", "known_error": "These weren't themselves checked against measurements. In 356 oxide cells both constants were a median 2% above those of a method in VASP, whose static constant erred by about 25% against measured oxides. That one was 1.6 to 1.8 times too high for five of nine films with much La or Zr, and only 0.4 to 0.6 of the four highest measured constants, those of Nb₂O₅, SrTa₂O₆, LaLuO₃ and a bismuth borate.", "electronic_dielectric_constant": 2.52, "static_dielectric_constant": 6.74, "mean_born_charges_e": {"Mg": 2.05, "O": -1.69, "Si": 3.09}}, "run_times": ["r²SCAN+rVV10 relaxation, perturbation theory with a field and Allen–Feldman sums in our DFT code, 6 runs (100 to 102 atoms): 344 to 463 s each on 16 vCPUs (AMD EPYC)."]}